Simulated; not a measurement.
{"formula": "BaSn5", "space_group": "P6/mmm", "property": "sound speeds, the Debye temperature, and rough estimates of the thermal conductivity", "method": {"name": "Christoffel's equation for sound, starting from the crystal as relaxed in SCAN", "program": "VASP 6.6.1", "in_general": "The elastic constants, from strained cells in the ground state's own method, give the speeds and the Debye temperature. Cahill's model gives the conductivity of a glass, and Slack's formula a rough one for the crystal, with no scattering calculated and the anharmonicity guessed from Poisson's ratio. In our test on 51 measured crystals, with r²SCAN's elastic constants, Slack's was typically off by a factor of 2.6, either way. The ground state's own program gives the stresses. Our own scripts fit the elastic constants to them, and apply the published formulas."}, "structure": {"cell": {"a": 5.391, "c": 7.132}, "sites": [["Ba", "1a", 0, 0, 0], ["Sn", "1b", 0, 0, 0.5], ["Sn", "4h", "1/3", "2/3", 0.2927]], "relaxed_in": "SCAN", "starting_structure": "a calculated one from the Materials Project"}, "values": {"longitudinal_sound_speed_of_a_polycrystal_in_km/s": null, "shear_sound_speed_of_a_polycrystal_in_km/s": null, "Debye_mean_of_the_sound_speeds_in_km/s": null, "highest_sound_speed_in_any_direction_in_km/s": null, "lowest_sound_speed_in_any_direction_in_km/s": null, "acoustic_impedance_of_a_polycrystal_in_MRayl": null, "Debye_temperature_from_the_elastic_constants_in_K": null, "least_lattice_thermal_conductivity_at_300_K_by_Cahill's_model_in_W/(m_K)": null, "lattice_thermal_conductivity_at_300_K_by_Slack's_formula_in_W/(m_K)": null}, "notes_on_the_results": {"notes": ["Sound, from the elastic constants by VASP's SCAN: not settled, since a strained cell's calculation failed."]}, "run_times": {"this_calculation": ["The learned potential PET-OMat, finite-difference Hessian to precondition DFT's relaxation, 4 runs (6 atoms): 8 to 9 s each on 4 vCPUs (Intel Xeon), summing to 34 s.", "VASP, SCAN relaxation in a fixed cell for the elastic constants (6 atoms, 1,690 k-points, spin-polarised, 4 steps): 3.0 h on 32 vCPUs (AMD EPYC).", "VASP, SCAN relaxation in a fixed cell for the elastic constants (6 atoms, 1,690 k-points, spin-polarised, 2 steps): 4.4 h on 16 vCPUs (AMD EPYC).", "VASP, SCAN relaxation in a fixed cell for the elastic constants, unfinished (6 atoms, 1,690 k-points, spin-polarised): 5.0 h on 32 vCPUs (AMD EPYC).", "Together these used 328 vCPU-hours."]}}